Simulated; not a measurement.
{"formula": "Y8Sc", "space_group": "I4/mmm", "property": "altermagnetism and spin splitting", "method": {"name": "r²SCAN", "program": "dft", "known_error": "Its classing of a given order agreed with a second analysis for all 137 antiferromagnets in our tests, so it is as sure as the calculated order and structure."}, "caution": "The crystal's structure or ground state is in some doubt; see the notes after the results.", "structure": {"cell": {"a": 10.783, "c": 5.071}, "sites": [["Y", "8h", 0.3381, 0.3381, 0], ["Y", "8i", 0.3329, 0, 0], ["Sc", "2a", 0, 0, 0]], "relaxed_in": "r²SCAN", "starting_structure": "a calculated one from the Alexandria database"}, "values": {"is_altermagnet": false, "largest_spin_moment_within_a_sphere_μB": 0.4}, "ground_state": {"method": "r²SCAN", "program": "dft", "energy_above_hull_meV_per_atom": 76, "magnetic_order": "antiferromagnetic"}, "notes_on_the_results": {"notes": ["In the calculated order, spins are opposed in half of the Y1–Y1 pairs at 3.49 Å and in half of the Sc–Y1 pairs at 3.54 Å. An element's sites are numbered as they come in the structure. The real crystal's pattern can be another.", "It isn't an altermagnet, since a translation takes one spin's atoms to the other's, which makes the two spins' bands the same at every k-point. None of the orders that were searched is one.", "The remaining notes are on the crystal's structure and ground state.", "DFT often gives a metal weak moments that the real one lacks, so this one's may not be real.", "In its magnetic order, a distortion shifts atoms by up to 0.03 Å, which is averaged out in the structure that is given."]}}